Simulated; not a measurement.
{"formula": "SrB4O6F2", "space_group": "P-1", "property": "Seebeck coefficient against doping and temperature", "of": {"carriers": "holes"}, "method": {"name": "Boltzmann equation at a constant relaxation time, on HSE06's bands with spin–orbit coupling, as our own script fitted them to its levels and r²SCAN's", "program": "The DFT code and BoltzTraP2 26.3.1", "known_error": "In our only tests with gaps over 1 eV in r²SCAN, on three oxides and TiCoSb, whose gaps reach 2.2 eV, it fell short of all 14 measured coefficients, typically by a third. Our checks add no k-points between the lines that a note describes, so a value can occasionally be off by several times what they show, above all where many bands cross near an edge, as in a supercell."}, "notes": ["Each mass is that of one parabolic band with as many holes and the same conductivity or Seebeck coefficient.", "The values without an axis are for grains of all orientations side by side. In so low a symmetry the axes are the conductivity's principal ones, which are found anew at each doping and temperature.", "While one sign of carrier conducts, the coefficient depends on how the relaxation time changes with energy, and not on its length. The second set of values has scattering in proportion to the density of states, which in doped crystals missed measurements by more, nearly always falling short, and sometimes had the wrong sign.", "Doping only moves the Fermi level in the static crystal's bands, which is crude at 10²¹ per cm³. Phonon drag and polarons are left out, and whether the crystal can be so doped or so heated isn't calculated.", "The remaining notes are on the crystal's structure and ground state.", "The gap in r²SCAN is typically 20 to 30% too narrow, by our tests."], "caution": "Some of these results are doubtful; see the notes after them.", "structure": {"cell": {"a": 6.485, "b": 6.56, "c": 9.236, "alpha": 68.4, "beta": 77.26, "gamma": 60.6}, "sites": [["Sr", "2i", 0.2064, 0.1218, 0.2667], ["B", "2i", 0.1245, 0.2281, 0.7298], ["B", "2i", 0.3178, 0.5959, 0.2801], ["B", "2i", 0.2897, 0.4318, 0.8282], ["B", "2i", 0.3492, 0.8073, 0.6997], ["O", "2i", 0.0837, 0.762, 0.2966], ["O", "2i", 0.1142, 0.4238, 0.7556], ["O", "2i", 0.2243, 0.6831, 0.8093], ["O", "2i", 0.3286, 0.0196, 0.7294], ["O", "2i", 0.3937, 0.3515, 0.3146], ["O", "2i", 0.4688, 0.6987, 0.2307], ["F", "2i", 0.2545, 0.892, 0.5452], ["F", "2i", 0.279, 0.3021, -0.008]], "relaxed_in": "r²SCAN", "starting_structure": "a calculated one from the Open Quantum Materials Database"}, "values": {"net_doping_per_cm3": [1e+18, 1e+19, 1e+20, 1e+21], "seebeck_coefficient_microvolt_per_K": {"300 K": [813, 615, 416, 216], "600 K": [834, 636, 437, 235], "900 K": [854, 656, 457, 256]}, "seebeck_coefficient_with_scattering_by_density_of_states_microvolt_per_K": {"300 K": [821, 622, 424, 232], "600 K": [865, 667, 468, 269], "900 K": [890, 691, 493, 293]}, "seebeck_coefficient_by_axis_microvolt_per_K": {"best conducting": {"300 K": [809, 610, 412, 212], "600 K": [831, 632, 434, 232], "900 K": [850, 652, 453, 252]}, "second": {"300 K": [828, 630, 431, 231], "600 K": [845, 647, 448, 246], "900 K": [866, 668, 469, 268]}, "third": {"300 K": [798, 599, 401, 199], "600 K": [815, 617, 418, 214], "900 K": [828, 629, 430, 228]}}, "conductivity_over_relaxation_time_1e18_per_ohm_m_s": {"300 K": [0.0017, 0.017, 0.17, 1.6], "600 K": [0.0012, 0.012, 0.12, 1.2], "900 K": [0.00098, 0.0098, 0.097, 0.94]}, "conductivity_over_relaxation_time_by_axis_1e18_per_ohm_m_s": {"best conducting": {"300 K": [0.0034, 0.034, 0.34, 3.2], "600 K": [0.0023, 0.023, 0.23, 2.2], "900 K": [0.0018, 0.018, 0.18, 1.8]}, "second": {"300 K": [0.0014, 0.014, 0.14, 1.4], "600 K": [0.0011, 0.011, 0.11, 1.1], "900 K": [0.00093, 0.0093, 0.093, 0.9]}, "third": {"300 K": [0.00034, 0.0034, 0.034, 0.32], "600 K": [0.00021, 0.0021, 0.021, 0.2], "900 K": [0.00015, 0.0015, 0.015, 0.14]}}, "fermi_level_below_the_valence_band_top_eV": {"300 K": [-0.2, -0.14, -0.08, -0.01], "600 K": [-0.43, -0.31, -0.19, -0.07], "900 K": [-0.67, -0.49, -0.32, -0.13]}, "conductivity_mass_in_electron_masses": {"300 K": [16, 16, 16, 17], "600 K": [23, 23, 23, 24], "900 K": [29, 29, 29, 30]}, "seebeck_mass_in_electron_masses": {"300 K": [12, 12, 12, 11], "600 K": [7.0, 7.0, 7.0, 6.5], "900 K": [5.4, 5.4, 5.4, 5.1]}, "highest_power_factor_over_relaxation_time_1e10_W_per_m_K2_s": {"300 K": 7.7, "600 K": 6.4, "900 K": 6.1}, "doping_at_that_power_factor_per_cm3": {"300 K": 1e+21, "600 K": 1e+21, "900 K": 1e+21}, "seebeck_coefficient_at_that_power_factor_microvolt_per_K": {"300 K": 216, "600 K": 235, "900 K": 256}, "gap_of_these_bands_eV": 7.77}, "ground_state": {"method": "r²SCAN", "program": "dft", "energy_above_hull_meV_per_atom": 4, "magnetic_order": "none"}, "notes_on_the_results": {"notes": ["The holes are so heavy that they may hop rather than move in bands, which the calculation assumes.", "The bands are r²SCAN's, corrected by a fit to HSE06's own levels at 40 k-points. Near the edges the fit misses a point that is left out of it by about 1 meV, on average.", "The bands have a gap of 7.77 eV, against a gap of 6.56 eV in r²SCAN with spin–orbit coupling.", "Within 0.3 eV of their top, the valence bands have maxima at the zone-boundary point k = (0.5, 0.5, 0) (one valley), at a point near k = (0.21, 0.4, 0.48) (2 valleys, 0.02 eV lower), at the zone-boundary point k = (0.5, 0, 0) (one valley, 0.25 eV lower) and at the zone-boundary point k = (0.5, 0, 0.5) (one valley, 0.27 eV lower). Here k is in the reciprocal axes of the conventional cell. Valleys with a barrier of under 15 meV between them count as one. Where two bands cross, the interpolation can make the crossing look like a valley.", "The sums count the calculated bands' states within 1.2 eV of the band edges, with BoltzTraP2's limit on the Fermi function's argument (fd._FD_XMAX) set to 60. For the second set, our script finds the mean squared velocity at each energy in bins of 0.005 meV, on up to eight randomly shifted k-meshes.", "BoltzTraP2 interpolated the bands from 772 k-points that symmetry leaves distinct, and misses further points near the edges by about 1 meV. The crystal's lattice planes lie up to 8.6 Å apart, so each k-point near a band edge was put on a line of 16 across the zone, at right angles to those planes. As a check, the sums were repeated with lines of half as many, and with a Fourier series that is smoother from one line to the next, each time with other random shifts. That changes the given tables of Seebeck coefficients and conductivities by 3% or less, with a coefficient's size taken as at least 86 μV/K and at most 500.", "The highest power factor is sought among the dopings of 10¹⁷ to 10²¹ per cm³ that give the coefficient the carriers' own sign, and leave the Fermi level within 0.5 eV of the gap. At 300, 600 and 900 K it is still rising at one of those limits."]}, "run_times": {"this_property": ["r²SCAN+SOC single point with band energies, 5 runs (26 atoms, 32 k-points): from 21 s (bands at 10 k-points) to 54 s (bands at 74 k-points) on 16 vCPUs (AMD EPYC), summing to 3.2 min.", "Gaussian-process model of a hybrid's correction to the bands, 3 runs: 2 s each on 4 vCPUs (AMD EPYC), summing to 6 s.", "HSE06+SOC single point with band energies, 3 runs (26 atoms, 18 k-points, light settings): from 60 s (bands at 9 k-points) to 71 s (bands at 12 k-points) on 32 vCPUs (AMD EPYC), summing to 3.3 min.", "r²SCAN+SOC single point with band energies, 6 runs (26 atoms, 32 k-points): from 96 s (bands at 96 k-points) to 4.7 min (bands at 95 k-points) on 16 vCPUs (Intel Xeon), summing to 19 min.", "BoltzTraP2, band interpolation and Boltzmann transport, 3 runs (26 atoms, 14 bands): from 33 s (772 irreducible k-points) to 34 s (536 irreducible k-points) on 4 vCPUs (AMD EPYC), summing to 1.7 min.", "BoltzTraP2, band interpolation and search for valleys (26 atoms, 14 bands, 207 irreducible k-points): 4 s on 4 vCPUs (AMD EPYC).", "Together these used 7.9 vCPU-hours."]}}